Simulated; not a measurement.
{"property": "core-level binding energies and their shifts (XPS)", "surface": "hydroxylated monoclinic HfO₂(-111), with 2.3 terminal OH and 2.3 bridging OH per nm²", "species": "What this step leaves on the surface.", "step": "Later ligand exchange, on hydroxylated monoclinic HfO₂(-111), with 2.3 terminal OH and 2.3 bridging OH per nm²: first AlMe₂(OiPr) monomer binds at O–H and loses Me as CH₄; and in this step the grafted group loses Me as CH₄ to another O–H", "equation": "O–H* + O–AlMe(OiPr)* → (O)₂Al(OiPr)* + CH₄", "notation": "A star marks what is bound to the surface. The atoms before a grafted atom count the surface's hydrogens that its ligands have taken, and it may be bonded to more. Me is methyl and OiPr is isopropoxo.", "molecules": ["AlMe₂(OiPr), isopropoxodimethylaluminium (DMAI)", "CH₄, methane"], "structure_from": "r²SCAN+rVV10 in our DFT code relaxed it, after a search with a learned potential. In that functional the step's energy is +0.88 eV, where a negative one is downhill. That doesn't show that the step occurs, and the product may have lower forms.", "series": ["Core levels after a step on several surfaces: first AlMe₂(OiPr) monomer binds at X–H and loses Me as CH₄; and in this step the grafted group loses Me as CH₄ to another X–H, changing the surface", "Core levels after a step on hydroxylated monoclinic HfO₂(-111), with 2.3 terminal OH and 2.3 bridging OH per nm²: first a precursor of Al binds at O–H and loses Me as CH₄; and in this step the grafted group loses Me as CH₄ to another O–H, changing the rest of the precursor", "Core levels after a step on hydroxylated monoclinic HfO₂(-111), with 2.3 terminal OH and 2.3 bridging OH per nm²: AlMe₂(OiPr) monomer loses one Me after another, the first as it arrives from the gas, changing the number of ligands already lost"], "slab": "The slab was cut from the bulk crystal, with 3 trilayers, of which the lowest is held. Water was split on it, at places that were sought with the learned potential PET-MAD and ranked in r²SCAN+rVV10. Its back has the same ending, which is held too. Here its cell has 79 O, 36 Hf, 17 H, Al and 3 C in all, on 1.31 nm², which makes 0.76 of the added species per nm². A terminal OH can lean over to bridge two Hf at almost no change of energy, so an adsorbate can move it. On the like face of ZrO₂ every OH is bridging.", "definition": "A binding energy is the energy that takes one electron out of that atom's core shell, with the other electrons relaxed and the nuclei held, as in the main line of an X-ray photoelectron spectrum (XPS). It counts from the clean face's vacuum level, with the substrate's own lines held where they are on the clean face, as spectra are aligned in practice. A measured spectrum counts from the sample's Fermi level, and so lies several eV lower, so it's the distances between the lines here, the substrate's included, that compare with one. A shift is this line less the other, so that a positive one is a higher binding energy. Its initial-state part is the change in the depth of the shell's Kohn–Sham level without a hole, and its final-state part is the rest, which is negative where the hole is better screened. Satellites, multiplets and vibrations are left out.", "method": "Plane-wave PAW DFT in VASP 6.6.1, in r²SCAN, HSE06 and PBEsol, all on that one structure, with a cutoff of 450 eV, real-space projectors, Gaussian smearing of 0.05 eV, the Γ point, and the Coulomb kernel cut off across the vacuum. The PAW files are O, Hf_sv_GW, H, Al_GW and C. Each energy is the difference of two self-consistent total energies, with and without the hole (ΔSCF). The hole is spherical and has no spin, and the rest of the core is frozen. The runs have no spin. The electron leaves the slab. Our own classical correction turns the thin slab, with a hole in every cell, into a thick solid with one hole. It treats the hole as a charge in a layered dielectric (after Komsa and Pasquarello, Phys. Rev. Lett. 110, 095505, 2013), whose permittivity is the slab's own answer to a field in r²SCAN. With a hole the bands' fillings are held, with few or no empty bands, so VASP's warnings of too few bands and of their order are expected. The energy is minimised until a step gains under 3 meV, or for at most 16 steps (twice, if those still gain over 30), in PBEsol from the ground state's orbitals, and then in each other functional from the last one's. That aims at the state which grows out of the ground state, though where the hole pulls an empty level down, electrons can drift into it. Charges are Bader's, from critic2, and count the hole's own. They're only a rough guide to a shift, since a hole makes its atom's basin swell, and the border between two atoms of one element moves easily. So a species' gain of Bader electrons overstates what the hole draws from the slab, most of all where its atom is bonded to the surface. A bond here is a distance within about 0.4 Å of the sum of two covalent radii. For H that is 0.3 Å, so a line's fragment may be named without an H that bridges to the surface.", "scale": "The calculation gives only differences, so each functional is made to match one measured line of each element, which no shift depends on: Al 2p3/2 at 72.7 eV from the Fermi level in aluminium (as given by Preobrajenski et al., 2021), with HSE06 made to match r²SCAN on AlCl3 gas instead; O 1s at 539.9 eV in H2O gas (as given by Ozaki et al., 2016); C 1s at 290.84 eV in CH4 gas (as given by Wang and Chong, 2025); Hf 4f7/2 at 14.2 eV from the Fermi level in hafnium (as given by the X-Ray Data Booklet), with HSE06 made to match r²SCAN on HfCl4 gas instead. ", "known_errors": "Our lab check was on OH, water and small molecules on oxides, half of them on TiO₂. r²SCAN missed 14 measured shifts between two lines of one element in one sample by 0.30 eV on average, or 11% of their mean size (HSE06 by 0.31 eV and PBEsol by 0.29 eV), and by 1.1 at most, and had the right sign in 14 of the 14 of 0.2 eV or more. It missed 4 distances between lines of unlike elements by 0.34 eV on average, or 0.16% (HSE06 by 0.26 eV and PBEsol by 0.53 eV), and by 0.5 at most. That met our own marks. It had no case like this one, with such a species on this sort of substrate, so these values' errors may be larger. A transition metal's own line in a compound is less sure: r²SCAN missed 6 measured shifts of Ti, Cr, Fe and Co between gases by 0.45 eV on average, or 18% (HSE06 by 0.30 eV). The scale of Al and Hf is set in a metallic crystal, and carries over to other materials less well. On such scales r²SCAN's binding energies of gases were off from measurements by -0.1 to +0.1 eV for Sn, -1.2 to -0.3 eV for Ti, -1.1 to -0.3 eV for Cr, +0.3 to +0.4 eV for Fe and +0.2 to +0.9 eV for Co (at most 0.3%), and no other element was tested. A distance between such a line and another element's has that error too, and shifts between like compounds should be surer. On the molecules by which we chose the PAW files, r²SCAN's shifts differed on average from those of all-electron PySCF, whose whole core relaxes, by 0.15 eV for Al (6%; 6 molecules; 0.09 eV in the final-state part alone), 0.03 eV for O (2%; 8 molecules; 0.05 eV in the final-state part alone), 0.05 eV for C (1%; 10 molecules; 0.03 eV in the final-state part alone) and 0.04 eV for Hf (2%; 3 molecules; 0.25 eV in the final-state part alone). In tests on a few insulators and semiconductors, a line moved by 0.03 eV on average and 0.16 at most with the holes twice as far apart, at the same coverage (21 holes, in PBEsol); by 0.03 eV on average and 0.10 at most with a thicker slab (9 holes, in PBEsol); by 0.01 eV on average and 0.08 at most with a finer k-mesh (15 holes, in PBEsol); by 0.03 eV on average and 0.13 at most with a cutoff of 600 eV and exact projectors (9 holes, in r²SCAN). Between our thin slabs of one compound, the distance of the substrate's own lines from each other varies by up to about 0.4 eV (0.7 in SrTiO₃). No shift of a surface species from a free molecule was checked against measurements, and such a one also has the error of the face's vacuum level. The lines are for this coverage, and include the field of the species in the other cells. In three PBEsol tests outside metals, a quarter of the coverage moved a line by 0.14 to 0.37 eV, or 14 to 27% of the species' change to the vacuum level. A line also depends on its structure: bonds 0.02 Å shorter moved one molecule's Hf 4f by 0.22 eV.", "substrate": {"about": "Its own lines are of a hole on one atom near the clean slab's middle, which is only 5 Å under its outermost atoms, moved by their initial-state shifts to the mean of that element's atoms there.", "binding_energy_eV": {"Hf 4f7/2": {"r²SCAN": 21.33, "HSE06": 21.31, "PBEsol": 20.97}, "O 1s": {"r²SCAN": 535.2, "HSE06": 535.2, "PBEsol": 535.35}}, "standard_deviation_of_those_atoms'_levels_in_r²SCAN_eV": {"Hf": 0.05, "O": 0.21}, "electronic_permittivity_in_the_slab's_middle_in_r²SCAN": 4.5, "change_of_the_vacuum_level_from_the_clean_face's_in_r²SCAN_eV": -0.23}, "lines": [{"line": "Al 2p3/2", "atom": "Al1", "which_is": "Al in C3H7AlO, bonded to O, and to 3 O of the surface", "atoms_like_it_with_itself": 1, "bond_lengths_ang": {"O": [1.76], "surface O": [1.69, 1.75, 1.9]}, "height_over_the_clean_face's_outermost_heavy_atom_ang": 0.0, "binding_energy_eV": {"r²SCAN": 78.68, "HSE06": 78.65, "PBEsol": 78.51}, "shifts": [{"from": "free AlMe2(OiPr)'s Al bonded to O and 2 C", "eV": {"r²SCAN": -0.76, "HSE06": -0.78, "PBEsol": -0.87}, "initial-state_part_in_r²SCAN_eV": 0.53, "final-state_part_in_r²SCAN_eV": -1.29}], "in_r²SCAN": {"bader_charge_without_and_with_the_hole_e": [2.45, 2.86], "species'_gain_of_bader_electrons_with_the_hole": 0.45, "correction_for_the_hole's_images_already_included_eV": 2.48}}, {"line": "O 1s", "atom": "O2", "which_is": "O in C3H7AlO, bonded to C and Al, and to Hf of the surface", "atoms_like_it_with_itself": 1, "bond_lengths_ang": {"C": [1.43], "Al": [1.76], "surface Hf": [2.41]}, "height_over_the_clean_face's_outermost_heavy_atom_ang": 0.7, "binding_energy_eV": {"r²SCAN": 536.67, "HSE06": 536.66, "PBEsol": 536.76}, "shifts": [{"from": "the substrate's own line", "eV": {"r²SCAN": 1.47, "HSE06": 1.47, "PBEsol": 1.42}, "initial-state_part_in_r²SCAN_eV": 0.53, "final-state_part_in_r²SCAN_eV": 0.94}, {"from": "free AlMe2(OiPr)'s O bonded to C and Al", "eV": {"r²SCAN": -0.12, "HSE06": -0.08, "PBEsol": -0.16}, "initial-state_part_in_r²SCAN_eV": 1.17, "final-state_part_in_r²SCAN_eV": -1.29}], "in_r²SCAN": {"bader_charge_without_and_with_the_hole_e": [-1.37, -0.8], "species'_gain_of_bader_electrons_with_the_hole": 0.2, "correction_for_the_hole's_images_already_included_eV": 2.67}}, {"line": "C 1s", "atom": "C3", "which_is": "C in C3H7AlO, bonded to H, O and 2 C", "atoms_like_it_with_itself": 1, "bond_lengths_ang": {"H": [1.1], "O": [1.43], "C": [1.51, 1.52]}, "height_over_the_clean_face's_outermost_heavy_atom_ang": 1.5, "binding_energy_eV": {"r²SCAN": 291.47, "HSE06": 291.55, "PBEsol": 291.47}, "shifts": [{"from": "free AlMe2(OiPr)'s C bonded to H, O and 2 C", "eV": {"r²SCAN": -0.42, "HSE06": -0.39, "PBEsol": -0.47}, "initial-state_part_in_r²SCAN_eV": 0.66, "final-state_part_in_r²SCAN_eV": -1.08}], "in_r²SCAN": {"bader_charge_without_and_with_the_hole_e": [0.56, -0.55], "species'_gain_of_bader_electrons_with_the_hole": 0.14, "correction_for_the_hole's_images_already_included_eV": 2.81}}, {"line": "C 1s", "atom": "C4", "which_is": "C in C3H7AlO, bonded to 3 H and C", "atoms_like_it_with_itself": 2, "bond_lengths_ang": {"H": [1.09, 1.09, 1.09], "C": [1.51]}, "height_over_the_clean_face's_outermost_heavy_atom_ang": 1.8, "binding_energy_eV": {"r²SCAN": 289.79, "HSE06": 289.81, "PBEsol": 289.75}, "shifts": [{"from": "free AlMe2(OiPr)'s C bonded to 3 H and C", "eV": {"r²SCAN": -0.51, "HSE06": -0.49, "PBEsol": -0.57}, "initial-state_part_in_r²SCAN_eV": 0.53, "final-state_part_in_r²SCAN_eV": -1.04}], "in_r²SCAN": {"bader_charge_without_and_with_the_hole_e": [0.06, -1.08], "species'_gain_of_bader_electrons_with_the_hole": 0.1, "range_of_the_like_atoms'_initial-state_shifts_from_this_one_eV": [0.0, 0.16], "correction_for_the_hole's_images_already_included_eV": 2.84}}, {"line": "O 1s", "atom": "O5", "which_is": "surface O bonded to 3 Hf, and to Al of the species", "atoms_like_it_with_itself": 1, "bond_lengths_ang": {"Hf": [2.17, 2.19, 2.21], "species Al": [1.9]}, "height_over_the_clean_face's_outermost_heavy_atom_ang": -1.6, "binding_energy_eV": {"r²SCAN": 535.36, "HSE06": 535.37, "PBEsol": 535.49}, "shifts": [{"from": "the substrate's own line", "eV": {"r²SCAN": 0.16, "HSE06": 0.17, "PBEsol": 0.14}, "initial-state_part_in_r²SCAN_eV": -0.15, "final-state_part_in_r²SCAN_eV": 0.31}], "in_r²SCAN": {"bader_charge_without_and_with_the_hole_e": [-1.44, -0.87], "correction_for_the_hole's_images_already_included_eV": 2.36}}, {"line": "Hf 4f7/2", "atom": "Hf6", "which_is": "surface Hf bonded to 6 O, and to O of the species", "atoms_like_it_with_itself": 1, "bond_lengths_ang": {"O": [2.02, 2.06, 2.1, 2.19, 2.23, 2.23], "species O": [2.41]}, "height_over_the_clean_face's_outermost_heavy_atom_ang": -1.6, "binding_energy_eV": {"r²SCAN": 21.58, "HSE06": 21.59, "PBEsol": 21.2}, "shifts": [{"from": "the substrate's own line", "eV": {"r²SCAN": 0.25, "HSE06": 0.29, "PBEsol": 0.23}, "initial-state_part_in_r²SCAN_eV": 0.2, "final-state_part_in_r²SCAN_eV": 0.05}], "in_r²SCAN": {"bader_charge_without_and_with_the_hole_e": [2.63, 2.76], "correction_for_the_hole's_images_already_included_eV": 2.35}}, {"line": "O 1s", "atom": "O7", "which_is": "surface O bonded to 2 Hf, and to Al of the species", "atoms_like_it_with_itself": 1, "bond_lengths_ang": {"Hf": [2.02, 2.23], "species Al": [1.75]}, "height_over_the_clean_face's_outermost_heavy_atom_ang": -0.7, "binding_energy_eV": {"r²SCAN": 535.11, "HSE06": 535.1, "PBEsol": 535.24}, "shifts": [{"from": "the substrate's own line", "eV": {"r²SCAN": -0.1, "HSE06": -0.1, "PBEsol": -0.11}, "initial-state_part_in_r²SCAN_eV": -0.59, "final-state_part_in_r²SCAN_eV": 0.49}], "in_r²SCAN": {"bader_charge_without_and_with_the_hole_e": [-1.42, -0.83], "correction_for_the_hole's_images_already_included_eV": 2.4}}, {"line": "O 1s", "atom": "O8", "which_is": "surface O bonded to Hf, and to Al of the species", "atoms_like_it_with_itself": 1, "bond_lengths_ang": {"Hf": [2.01], "species Al": [1.69]}, "height_over_the_clean_face's_outermost_heavy_atom_ang": 0.1, "binding_energy_eV": {"r²SCAN": 534.57, "HSE06": 534.55, "PBEsol": 534.7}, "shifts": [{"from": "the substrate's own line", "eV": {"r²SCAN": -0.63, "HSE06": -0.65, "PBEsol": -0.65}, "initial-state_part_in_r²SCAN_eV": -1.11, "final-state_part_in_r²SCAN_eV": 0.48}], "in_r²SCAN": {"bader_charge_without_and_with_the_hole_e": [-1.44, -0.82], "correction_for_the_hole's_images_already_included_eV": 2.48}}], "agreement_of_the_functionals": {"shifts_whose_sign_they_agree_on": 7, "shifts_whose_sign_they_disagree_on": 0, "other_shifts_within_0.1_eV_of_zero_in_one_or_more": 2, "their_mean_span": "0.06 eV, or 12% of the shifts' mean size"}, "clean_face's_top_atoms'_binding_energies_in_r²SCAN_eV": ["O bonded to H and Hf, 0.0 Å deep: 535.96", "Hf bonded to 7 O, 1.9 Å deep: 21.28", "Hf bonded to 7 O, 2.2 Å deep: 21.59", "O bonded to H and 2 Hf, 0.6 Å deep: 536.22", "O bonded to 3 Hf, 1.3 Å deep: 534.75", "O bonded to 3 Hf, 1.2 Å deep: 535.15", "Hf bonded to 6 O, 1.9 Å deep: 21.52", "O bonded to 4 Hf, 2.8 Å deep: 535.51", "O bonded to 3 Hf, 2.0 Å deep: 534.75", "O bonded to 3 Hf, 1.7 Å deep: 535.11", "O bonded to 3 Hf, 3.2 Å deep: 535.19"], "structure": {"about": "In Å, with z along the outward normal. The atoms with lines are numbered, and the rest of the species and the slab's nearest atoms follow.", "cell_ang": [[11.87, 0.0, 0.0], [-4.945, 11.033, 0.0], [0.0, 0.0, 25.0]], "atoms": ["Al1 0.00 0.00 0.00", "O2 -1.62 -0.22 0.66", "C3 -2.41 0.61 1.51", "C4 -3.75 -0.06 1.75", "O5 -0.55 0.78 -1.64", "Hf6 -1.97 -0.89 -1.63", "O7 -0.08 -1.60 -0.71", "O8 1.37 0.98 0.05", "C -1.64 0.86 2.80", "H -0.68 1.34 2.60", "H -1.46 -0.08 3.32", "H -2.21 1.52 3.46", "H -2.59 1.57 1.00", "H -4.28 -0.21 0.81", "H -3.60 -1.03 2.23", "H -4.38 0.56 2.39", "Hf 1.52 1.38 -1.92", "O -0.90 -1.66 -3.16", "Hf 0.85 -2.56 -2.23", "O -2.84 -2.73 -1.32", "O -3.69 -0.79 -2.84", "Hf -1.70 2.64 -1.96", "O -2.97 1.09 -1.33", "O 0.32 3.18 -1.83", "O 3.55 0.99 -1.47", "H -4.42 -2.95 0.51", "O -0.37 -4.18 -1.80", "O 1.84 -0.58 -2.66", "O -1.64 2.35 -3.89", "O 2.68 -2.62 -1.20", "O -5.21 -2.92 -0.04", "O 1.02 1.36 -4.23", "H -3.69 4.41 0.50", "O -5.97 -0.50 -1.78", "O -5.76 2.13 -0.68", "H -5.23 2.88 -0.29", "Hf -4.92 -2.36 -1.97", "Hf -4.75 1.09 -2.30", "O -4.49 4.43 -0.04"]}, "run_times": ["the ground state of a slab in VASP, in PBEsol and then r²SCAN and then HSE06, with its answer to a field (136 atoms): 3,030 s on 16 vCPUs (Intel Xeon).", "a core hole of a slab in VASP, in PBEsol and then r²SCAN and then HSE06, 8 runs (136 atoms): 2,235 to 3,189 s each on 16 vCPUs (AMD EPYC, Intel Xeon)."]}